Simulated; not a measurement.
{"formula": "KSn2Se4", "space_group": "Cm", "property": "orbital make-up of the electronic states", "method": {"name": "r²SCAN+rVV10, with Löwdin's projections of the states", "program": "our DFT code", "known_error": "In our tests on 61 crystals, our DFT code and VASP agreed within 0.05 eV on a centre and 1 point on a share nine times in ten, but another choice of orbitals often changes a share by 10 to 60% of itself, and typically moves a centre by 0.1 eV, or by 0.3 for an early metal's d and 0.7 for a metal's p."}, "notes": ["Our DFT code projects the states on free atoms' orbitals, made orthogonal by Löwdin's method, and our own script averages over energy, so counts and shares are approximate.", "A shell's centre is the mean energy of the middle 80% of its filled states, over all its element's atoms, and its marks are the means around their 10% and 90% points. Its count includes its share of the bonds, so a formally empty shell has one too.", "Energies are from the valence-band top, and states are counted down to −17 eV. A shell may have gaps between its marks, so its centre is a mean and needn't be a level. Weight in a distant band can pull a mark far out, and the centre too.", "The shares of the highest filled and the lowest empty state are means over any states that are degenerate with them. Those within 0.3 eV can differ, since a flatter band nearby can outweigh that state.", "The rest of the states lies in shells that aren't named, such as most elements' outer s, or in no orbital, as between the atoms. Most metals' empty p shells aren't projected on, so their neighbours' counts and shares take in part of that weight.", "These states are calculated without spin–orbit coupling, which would split Se 4p and Sn 5p.", "The remaining notes are on the crystal's structure and ground state.", "The gap in r²SCAN+rVV10 is typically 20 to 30% too narrow, by our tests."], "values": {"filled_shells": {"K 3p": {"electrons_per_atom": 6.0, "centre_eV": -13.19, "lower_mark_eV": -13.3, "upper_mark_eV": -13.0}, "Sn 5s": {"electrons_per_atom": 1.4, "centre_eV": -7.12, "lower_mark_eV": -13.1, "upper_mark_eV": -3.1}, "Sn 5p": {"electrons_per_atom": 2.0, "centre_eV": null, "lower_mark_eV": null, "upper_mark_eV": -1.4}, "Se 4p": {"electrons_per_atom": 4.6, "centre_eV": -1.91, "lower_mark_eV": -4.9, "upper_mark_eV": -0.5}}, "shares_within_0.3_eV_of_the_valence_band_top_percent": {"Se 4p": 73, "Sn 5s": 14, "Sn 5p": 10, "the rest": 3}, "shares_within_0.3_eV_of_the_conduction_band_bottom_percent": {"Se 4p": 50, "Sn 5s": 31, "Sn 5p": 8, "the rest": 11}, "shares_of_the_highest_filled_state_percent": {"Se 4p": 69, "Sn 5s": 17, "Sn 5p": 13, "the rest": 2}, "shares_of_the_lowest_empty_state_percent": {"Se 4p": 47, "Sn 5s": 29, "Sn 5p": 5, "the rest": 18}}, "structure": {"cell": {"a": 6.473, "b": 18.947, "c": 7.422, "beta": 96.8}, "sites": [["K", "4b", 0, 0.1549, 0], ["Sn", "2a", 0.4033, 0, 0.5864], ["Sn", "2a", 0.5083, 0, 0.0933], ["Sn", "4b", 0.4863, 0.189, 0.4058], ["Se", "2a", 0.1772, 0, 0.8365], ["Se", "2a", 0.1845, 0, 0.2864], ["Se", "4b", 0.0077, 0.3351, 0.0803], ["Se", "4b", 0.1175, 0.1879, 0.5032], ["Se", "4b", 0.1801, 0.4025, 0.6148]], "relaxed_in": "r²SCAN+rVV10", "starting_structure": "a calculated one from the Materials Project"}, "ground_state": {"method": "r²SCAN+rVV10", "program": "our DFT code", "energy_above_hull_meV_per_atom": 17, "magnetic_order": "none"}, "notes_on_the_results": {"notes": ["Part of Sn 5p lies far down, among the s bands, which pull its lower mark down to −12.6 eV, and can pull its centre too, which comes out at −4.49 eV, so neither is given as a value.", "The highest energy at which K 3p holds most of the states is −13.07 eV, with no empty range between that and the next filled states."]}, "run_times": {"this_property": ["Our DFT code, r²SCAN+rVV10 single point with density of states (14 atoms, 4×4×4 k-mesh, 648-point k-mesh for the density of states): 1.9 min on 16 vCPUs (AMD EPYC)."]}}